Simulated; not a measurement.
{"subject": "Diffusion of one Ir adatom on monolayer MoS₂ under 1.5% of biaxial tension", "series": ["Adatoms on monolayer MoS₂ under 1.5% of biaxial tension, in which the adatom changes", "Ir adatoms on monolayer MoS₂, under strain, in which the biaxial strain changes"], "substrate": "The cell has Mo₁₆S₃₂ and one adatom, in 12.88 × 12.88 Å at 60°, and is 18.6 Å high. The sheet is free-standing, with no atom held, and its unstrained r²SCAN+rVV10 lattice constant is 3.172 Å. The clean slab was relaxed in each semilocal method, also from one random shake, which found nothing lower by over 0.02 eV.", "method": {"r²SCAN+rVV10": "Plane-wave PAW in the DFT code, with a cutoff of 570 eV (the middle of a smooth one), 2 × 2 k-points centred on Γ, Gaussian smearing of 0.01 eV extrapolated to zero, and a dipole correction. Spin is collinear, with a free moment. Each site and saddle is converged to 0.03 eV/Å on DFT's own forces, and each saddle's DFT curvature along its path is negative or nearly zero, unless a doubt says otherwise. Forces had an SCF tolerance of 1e-6 eV an atom, which is looser than the default. Each energy had the default, and the program's search for lower electronic states.", "rev-vdW-DF2": "Converged in the same way at its own lattice constant (-0.1%), with a cutoff of 420 eV. Its points began at r²SCAN+rVV10's, and it had no search of its own for other sites or paths.", "PBEsol": "Converged in the same way at its own lattice constant (-1.0%), with a cutoff of 420 eV. Its points began at r²SCAN+rVV10's, and it had no search of its own for other sites or paths.", "HSE06+D3(BJ)": "Single points on r²SCAN+rVV10's structures, at 420 eV, with the search for lower electronic states. D3 has its published weights, under which its coefficients can jump along a path, so the barriers are HSE06's without it. Only each route's highest saddle was repeated.", "search": "The learned potential PET-MAD-S v1.6.0, corrected to this case's 46 r²SCAN+rVV10 points, proposed the structures. From 6 unlike places it found 3 sites and traced 3 paths between sites. Exchange with the surface's atoms isn't covered. Every energy here is DFT's, but which sites a saddle joins, and the stability of each point in other directions, rest on that corrected potential.", "left_out": "The energies have no zero-point or thermal part, and no spin–orbit coupling. The cell is neutral, and the surface has no defects but those named."}, "known_errors": ["Against 87 measured barriers on flat faces, mostly of metals, r²SCAN+rVV10's median error is 26% (0.08 eV), more often too high than too low, which misses our mark of 20%. Between cases that share an adatom or a substrate and differ by over 0.1 eV, it has the right order in 169 of 186 pairs, with a mean error of 47% of the mean difference. The measurements have errors too, and those of different laboratories sometimes differ severalfold. Only 9 of them aren't on metals (Ge(001), Si(001), TiO2(110), graphene), and there the median error is 31% (0.09 eV), or 26% in PBEsol.", "Against 26 measured adsorption energies of metal atoms, nearly all on metals, r²SCAN+rVV10's median error is 26% (0.53 eV; always guessing the measured median gives 15%), and it binds too strongly in 21. That misses our mark of 10%.", "A harder search from other starts, begun on another potential, was made for 10 random cases of this sort. It changed 1 of 8 barriers by over 0.03 eV (+0.03 eV), and 1 more had a value in only one of the searches. Rearranged structures are only met by chance, and it met one over 0.1 eV below the usual search's lowest in none of those cases. In one its lowest site was 0.4 eV (15%) higher.", "In 5 random cases on sheets, a wider cell changed barriers by a mean of 0.01 eV (2% of their mean size) and at most 0.02 eV, and adsorption energies by a mean of 0.03 eV (1% of their mean size) and at most 0.08 eV. In 1 case the larger cell gave no barrier."], "meanings": "An adsorption energy is from the clean slab and the free atom, and is negative where the atom binds. A barrier for hopping is the highest saddle on the lowest route that was found from the adatom's lowest site to a copy of it, less that site's energy. A structure counts as rearranged, and not as a site, if an atom of the slab has left its place, or if the adatom lies over 2 Å below where it would touch the slab from above (by covalent radii).", "energies_eV": {"barrier for hopping, in the easiest direction": {"r²SCAN+rVV10": 0.987, "rev-vdW-DF2": 0.959, "PBEsol": 0.993, "HSE06": 0.986}, "adsorption energy": {"r²SCAN+rVV10": -3.28, "rev-vdW-DF2": -3.538, "PBEsol": -4.171, "HSE06+D3(BJ)": -3.167}}, "agreement_between_methods": ["The barrier for hopping spans 0.034 eV among these 4 methods, or 3% of their mean size.", "The adsorption energy spans 1.004 eV among these 4 methods, or 28% of their mean size.", "They agree on the sign of each energy that more than one of them gives."], "rates_per_second": {"about": "At 25, 100, 250 and 400 °C, for crossing one copy of that saddle from the site that its barrier counts from, by transition-state theory with no tunnelling or recrossing. Every method takes r²SCAN+rVV10's prefactors, which treat the adatom alone, on a held slab, as a quantum harmonic oscillator. The prefactors haven't been checked against measurements, and an error of 0.1 eV in a barrier changes a rate 49-fold at 25 °C and 5.6-fold at 400 °C.", "hopping, in the easiest direction": {"prefactor": "3.5e12, 3.5e12, 3.5e12, 3.5e12 (from vibrations of 3.4, 3.7 and 4.7 THz at the site, and 3.5 and 4.9 THz across the saddle)", "r²SCAN+rVV10": "7.3e-5, 1.6e-1, 1.1e3, 1.4e5", "rev-vdW-DF2": "2.2e-4, 3.9e-1, 2.0e3, 2.3e5", "PBEsol": "5.8e-5, 1.4e-1, 9.5e2, 1.3e5", "HSE06": "7.6e-5, 1.7e-1, 1.1e3, 1.5e5", "fastest_over_slowest": "3.8, 2.9, 2.1, 1.8"}}, "routes_in_r²SCAN+rVV10": {"barrier for hopping, in the easiest direction": "Routes of this height span the whole plane. On the corrected potential one of them has 2 moves, of 1.8 and 1.8 Å, and advances by (1.6, -2.8) Å."}, "sites_and_saddles_in_r²SCAN+rVV10": {"lowest site": {"place": "the site above Mo", "nearest_neighbours_A": "1 S at 2.22, 1 S at 2.23, 1 S at 2.24, 1 Mo at 2.66", "height_over_the_clean_slab's_outermost_atom_A": 1.12, "most_displaced_atom_of_the_slab": "S, by 0.17 Å", "adatom's_Bader_charge_e": 0.2, "adatom's_Hirshfeld_moment_muB": 0.59, "cell's_moment_muB": 1.0, "highest_filled_and_lowest_empty_level_at_the_sampled_k_points_from_the_vacuum_eV": {"r²SCAN+rVV10": [-5.41, -5.1], "HSE06+D3(BJ)": [-5.65, -4.7]}, "atoms_around_the_adatom_A": "Ir 0.00 0.00 0.00; S 1.69 1.01 -1.04; S -0.08 -1.98 -1.03; S -1.75 0.96 -1.01; Mo -0.02 -0.01 -2.66; S 3.18 -1.86 -1.12; S -0.03 3.72 -1.12; S -3.28 -1.88 -1.12; Mo 3.20 0.00 -2.66; Mo 1.57 -2.80 -2.65; Mo 1.58 2.80 -2.67; Mo -1.64 2.79 -2.65"}, "saddle of the hop": {"energy_over_the_lowest_site_eV": 0.987, "place": "0.4 Å from a hexagon's centre", "nearest_neighbours_A": "2 S at 2.18, 1 S at 2.32, 1 Mo at 2.87", "height_over_the_clean_slab's_outermost_atom_A": 1.04, "most_displaced_atom_of_the_slab": "S, by 0.33 Å", "adatom's_Bader_charge_e": 0.2, "adatom's_Hirshfeld_moment_muB": 0.55, "cell's_moment_muB": 1.0, "highest_filled_and_lowest_empty_level_at_the_sampled_k_points_from_the_vacuum_eV": {"r²SCAN+rVV10": [-5.63, -5.15], "HSE06+D3(BJ)": [-5.85, -4.75]}, "adatom's_rough_share_of_the_motion_along_the_path": 0.64, "atoms_around_the_adatom_A": "Ir 0.00 0.00 0.00; S -1.41 -1.39 -0.91; S 0.50 1.91 -0.91; S 1.83 -1.06 -0.96; Mo -1.25 0.72 -2.48; Mo 1.94 0.81 -2.56; Mo 0.27 -2.09 -2.56; S -2.90 1.68 -1.01; S 3.57 1.71 -1.05; S 0.30 -3.95 -1.05"}, "other site 1": {"energy_over_the_lowest_site_eV": 0.404, "nearest_neighbours_A": "1 S at 2.10, 2 S at 2.31, 2 Mo at 2.69", "height_over_the_clean_slab's_outermost_atom_A": 0.51, "most_displaced_atom_of_the_slab": "S, by 1.10 Å, with its neighbours 1 Ir at 2.10, 1 Mo at 2.53 Å", "adatom's_Bader_charge_e": 0.0, "adatom's_Hirshfeld_moment_muB": 0.26, "cell's_moment_muB": 1.0, "highest_filled_and_lowest_empty_level_at_the_sampled_k_points_from_the_vacuum_eV": {"r²SCAN+rVV10": [-5.5, -5.09]}, "atoms_around_the_adatom_A": "Ir 0.00 0.00 0.00; S -1.80 -1.04 0.33; S 2.14 -0.74 -0.45; S 0.43 2.23 -0.45; Mo -1.13 1.32 -2.05; Mo 0.57 -1.64 -2.05; Mo 2.02 1.17 -2.04; S -2.79 2.17 -0.53; S 0.48 -3.51 -0.53; S -1.17 -0.68 -3.36; Mo -2.84 -1.64 -1.90"}}, "clean_surface": {"band_edges_on_a_Γ_centred_3x3_mesh_from_the_vacuum_eV": {"r²SCAN+rVV10": [-6.05, -4.64], "HSE06+D3(BJ)": [-6.31, -4.5]}, "the_same_at_the_k_points_of_the_adatom's_runs,_which_can_miss_the_edges": {"r²SCAN+rVV10": [-6.05, -4.45], "HSE06+D3(BJ)": [-6.31, -4.27]}}, "free_atom": {"moment_muB": {"r²SCAN+rVV10": 3.0, "rev-vdW-DF2": 3.0, "PBEsol": 3.0, "HSE06+D3(BJ)": 3.0}}, "run_times": ["r²SCAN+rVV10 scan of a sheet's lattice constant in the DFT code (3 atoms): 13 s on 8 vCPUs (AMD EPYC).", "r²SCAN+rVV10 relaxation of a clean slab (48 atoms): 180 s on 16 vCPUs (AMD EPYC).", "search for sites and paths on the learned potential PET-MAD-S v1.6.0 (49 atoms): 84 s on 8 vCPUs (AMD EPYC).", "r²SCAN+rVV10 single points that steer the search in the DFT code, 6 runs (49 atoms): 216 to 893 s each on 16 vCPUs (AMD EPYC, AMD EPYC 9755, Intel Xeon).", "search for sites and paths on the learned potential PET-MAD-S v1.6.0, corrected to the DFT points so far, 5 runs (49 atoms): 120 to 882 s each on 8 vCPUs (AMD EPYC, Intel Xeon).", "r²SCAN+rVV10 points that settle a minimum, and its search for lower states, in the DFT code, 2 runs (49 atoms): 661 to 807 s each on 16 vCPUs (AMD EPYC, Intel Xeon).", "r²SCAN+rVV10 points that settle a saddle, and its search for lower states, in the DFT code, 2 runs (49 atoms): 696 to 1,437 s each on 16 vCPUs (AMD EPYC, Intel Xeon).", "r²SCAN+rVV10 single point of a clean slab, with the search for lower states, in the DFT code (48 atoms): 449 s on 16 vCPUs (Intel Xeon).", "r²SCAN+rVV10 states of a free atom in the DFT code (1 atoms): 242 s on 8 vCPUs (AMD EPYC).", "r²SCAN+rVV10 single point of a clean slab, for its band edges, in the DFT code (48 atoms): 10 s on 32 vCPUs (AMD EPYC).", "r²SCAN+rVV10 single points for the adatom's vibrations in the DFT code, 2 runs (49 atoms): 440 to 452 s each on 16 vCPUs (Intel Xeon 6975P-C, Intel Xeon Platinum 8375C).", "rev-vdW-DF2 scan of a sheet's lattice constant in the DFT code (3 atoms): 16 s on 8 vCPUs (AMD EPYC).", "rev-vdW-DF2 relaxation of a clean slab, 2 runs (48 atoms): 27 to 107 s each on 16 vCPUs (AMD EPYC 9755, Intel Xeon Platinum 8488C).", "rev-vdW-DF2 single point of a clean slab, with the search for lower states, in the DFT code (48 atoms): 84 s on 16 vCPUs (Intel Xeon).", "rev-vdW-DF2 states of a free atom in the DFT code (1 atoms): 164 s on 8 vCPUs (AMD EPYC).", "rev-vdW-DF2 points that settle a minimum, and its search for lower states, in the DFT code (49 atoms): 422 s on 16 vCPUs (Intel Xeon).", "rev-vdW-DF2 points that settle a saddle, and its search for lower states, in the DFT code (49 atoms): 324 s on 16 vCPUs (Intel Xeon).", "PBEsol scan of a sheet's lattice constant in the DFT code (3 atoms): 12 s on 8 vCPUs (AMD EPYC).", "PBEsol relaxation of a clean slab, 2 runs (48 atoms): 10 to 94 s each on 16 vCPUs (AMD EPYC 9755).", "PBEsol single point of a clean slab, with the search for lower states, in the DFT code (48 atoms): 43 s on 16 vCPUs (AMD EPYC 9755).", "PBEsol states of a free atom in the DFT code (1 atoms): 30 s on 8 vCPUs (AMD EPYC).", "PBEsol points that settle a minimum, and its search for lower states, in the DFT code (49 atoms): 302 s on 16 vCPUs (Intel Xeon).", "PBEsol points that settle a saddle, and its search for lower states, in the DFT code (49 atoms): 157 s on 16 vCPUs (AMD EPYC).", "HSE06+D3(BJ) single point of a clean slab, with the search for lower states, in the DFT code (48 atoms): 24 s on one H100.", "HSE06+D3(BJ) states of a free atom in the DFT code (1 atoms): 198 s on 8 vCPUs (AMD EPYC).", "HSE06+D3(BJ) single point of a clean slab, for its band edges, in the DFT code (48 atoms): 8 s on one H100.", "HSE06+D3(BJ) single points, with the search for lower states, in the DFT code (49 atoms): 75 s on one H100."]}